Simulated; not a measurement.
{"formula": "NpBPO", "space_group": "Pmc2_1", "property": "relaxed structure and formation energy", "method": {"name": "r²SCAN", "program": "dft", "known_error": "On compounds of Pa to Cm in our tests, with or without rVV10, it missed over 50 measured formation enthalpies by 0.07 to 0.08 eV per atom and 147 volumes by 2.2% on average."}, "notes": ["A learned potential took the relaxation's first steps, and DFT finished it. No distortion of lower symmetry was looked for, except any that an order of spins or orbitals brings, so the crystal may be unstable against one.", "The values with spin–orbit coupling rest on a further run, with no atom moved and the spins started along c. All the others leave it out. With Pa to Cm we haven't tested the coupling's effect on the formation energy against measurement, and it can differ much between functionals and between programs.", "The hull is built from a list of measured and predicted phases of these elements, in the same method. Most of those were relaxed by a learned potential and then loosely by DFT, which in a few left the potential's cell as it was.", "In our tests the cohesive energies of Th to Cm missed by up to 1 eV per atom.", "Our list of phases has no other structure of this formula, so none was compared.", "A partly filled 5f shell has several states in r²SCAN, and a calculation can end in one that is up to 0.1 eV per atom above the lowest, with another gap and another ranking of the magnetic orders. In our tests, r²SCAN's volumes for metals with moments on uranium, plutonium or americium ran from 6% too small to 15% too large. An order of the 5f electrons can distort a crystal far more here than it really does: in our tests it strained a cubic one by 3.5%.", "The moments on neptunium are the spins alone, without the orbital moment, which opposes the spin and is usually as large or larger. The real moments on neptunium, and their order, may be quite different, and in many such metals they vanish.", "Neptunium has no stable isotope, so this crystal is radioactive.", "r²SCAN can give a metal moments that are too large, or that the real one lacks, and can choose the wrong order."], "caution": "Some of these results are doubtful; see the notes after them.", "structure": {"cell": {"a": 3.284, "b": 7.024, "c": 5.806}, "sites": [["Np", "2a", 0, 0.2371, 0], ["B", "2b", 0.5, 0.3337, 0.4478], ["P", "2a", 0, 0.1847, 0.4896], ["O", "2b", 0.5, 0.4718, 0.9384]], "relaxed_in": "r²SCAN", "before_relaxation": {"source": "a calculated one from the Open Quantum Materials Database", "space_group": "Pmc2_1", "cell": {"a": 3.324, "b": 7.002, "c": 5.836}, "sites": [["Np", "2a", 0, 0.2431, 0], ["B", "2b", 0.5, 0.3235, 0.4435], ["P", "2a", 0, 0.1768, 0.4941], ["O", "2b", 0.5, 0.4805, 0.9235]]}}, "values": {"formation_energy_eV_per_atom": -1.384, "energy_above_hull_meV_per_atom": 522, "cohesive_energy_eV_per_atom": 5.58, "band_gap_eV": 0.0, "states_at_fermi_level_per_eV_per_atom": 0.12, "unenhanced_sommerfeld_coefficient_mJ_per_K2_per_mol_of_atoms": 0.27, "density_g_per_cm3": 7.31, "volume_Å3_per_atom": 16.74, "magnetic_order": "antiferromagnetic", "kind_of_order_is_decided_in_this_method": true, "net_moment_μB_per_formula_unit": 0.0, "formation_energy_with_spin_orbit_eV_per_atom": -1.339, "band_gap_with_spin_orbit_eV": 0.0, "states_at_fermi_level_with_spin_orbit_per_eV_per_atom": 0.11, "dimensions_of_bonding": 3, "is_polar": true, "nearest_neighbours_Å": {"B–O": 1.37, "B–P": 1.96, "Np–O": 2.35}, "neighbours": {"Np": "2 O at 2.35 Å (88° apart), 3 P (1 at 2.87, 1 at 2.96 and 1 at 2.99 Å) and 2 Np at 3.28 Å", "B": "1 O at 1.37 Å and 2 P at 1.96 Å", "P": "2 B at 1.96 Å (114° apart) and 3 Np (1 at 2.87, 1 at 2.96 and 1 at 2.99 Å)", "O": "1 B at 1.37 Å and 2 Np at 2.35 Å"}, "shortest_distances_of_other_pairs_Å": {"Np–B": 3.15}, "lowest_mixture_of_other_formulas": [{"formula": "NpO2", "space_group": "Fm-3m", "share_of_atoms": 0.375, "formation_energy_eV_per_atom": -3.689, "structure_is_from": "the Materials Project"}, {"formula": "NpP", "space_group": "Fm-3m", "share_of_atoms": 0.25, "formation_energy_eV_per_atom": -1.476, "structure_is_from": "the Materials Project"}, {"formula": "BP", "space_group": "F-43m", "share_of_atoms": 0.2, "formation_energy_eV_per_atom": -0.484, "structure_is_from": "the Materials Project"}, {"formula": "B6P", "space_group": "R-3m", "share_of_atoms": 0.175, "formation_energy_eV_per_atom": -0.326, "structure_is_from": "the Materials Project"}], "energy_above_that_mixture_meV_per_atom": 522}, "notes_on_the_results": {"notes": ["The states at the Fermi level are averaged over about 0.1 eV. Its bands overlap so little that this average may be what gives it most of them, so they and the Sommerfeld coefficient are only rough.", "Through its 3 P and 2 O, Np shares edges with 2 Np, and corners with 4 Np (Np–O/P–Np 88 to 166°) and 8 B. Through its 2 P and 1 O, B shares corners with 8 Np and 2 B (B–P–B 114°).", "The formation energy is relative to α-Np, α-rhombohedral B, black P (measured enthalpies usually start from red P or else from white P, which lies higher) and O₂ molecules.", "In its magnetic order, a distortion shifts atoms by up to 0.03 Å, which is averaged out in the structure that is given.", "Any gap is under 0.05 eV, as the valence and conduction bands touch or nearly do. DFT can miss strong correlation in the 5f bands of neptunium, so the real states at the Fermi level may be quite different.", "With spin–orbit coupling it has no gap, as the valence and conduction bands overlap by at least 0.02 eV. Without it there is none, as they overlap by at least 0.02 eV. The two overlaps come from different k-points, so a change in them needn't all be the coupling's.", "Its bands, in r²SCAN, touch or overlap only slightly, and that functional can close a real gap."]}, "run_times": {"relaxation_and_ground_state": ["The learned potential PET-OMat, first guess at the structure, which DFT may not use (8 atoms): 8 s on 4 vCPUs (AMD EPYC).", "r²SCAN single point, 10 runs (8 atoms, spin-polarised): from 33 s (384 k-points, light settings) to 3.9 min (72 k-points) on 4 vCPUs, summing to 16 min.", "r²SCAN single point, 24 runs (spin-polarised): from 31 s (16 atoms, 160 k-points, light settings) to 25 min (32 atoms, 80 k-points, light settings) on 16 vCPUs (Intel Xeon), summing to 1.9 h.", "r²SCAN relaxation, with its SCF unconverged, 6 runs (spin-polarised): from 1.8 min (8 atoms, 280 k-points) to 7.4 min (16 atoms, 144 k-points, 1 step) on 16 vCPUs (Intel Xeon), summing to 23 min.", "r²SCAN relaxation, 9 runs (spin-polarised): from 4.5 min (8 atoms, 280 k-points, 11 steps) to 59 min (16 atoms, 140 k-points, 20 steps) on 16 vCPUs (Intel Xeon), summing to 4.2 h.", "r²SCAN single point with band energies, 2 runs (32 atoms, 168 k-points, spin-polarised): 13 min (bands at 42 k-points) and 15 min (bands at 103 k-points) on 16 vCPUs (Intel Xeon).", "r²SCAN single point with density of states (32 atoms, 45 k-points, 360-point k-mesh for the density of states, spin-polarised): 5.9 min on 16 vCPUs (Intel Xeon).", "r²SCAN+SOC single point with density of states (32 atoms, 45 k-points, 360-point k-mesh for the density of states): 2.3 h on 16 vCPUs (Intel Xeon).", "r²SCAN+SOC single point with band energies (32 atoms, 45 k-points, bands at 13 k-points): 2.4 h on 16 vCPUs (Intel Xeon).", "Together these used 189 vCPU-hours."]}}